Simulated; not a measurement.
{"formula": "Ca2Cr2O7", "space_group": "P-1", "property": "refractive index and optical absorption", "method": {"name": "r²SCAN+U by independent particles, moved to HSE06's gap, without excitons, local fields, phonons or spin–orbit coupling", "program": "dft", "known_error": "We have no test on magnets, and in our tests on 54 other crystals with direct gaps over 1.2 eV, it missed the refractive index measured below the gap by 3% on average."}, "notes": ["HSE06 can hold up moments and open a false gap in a compound that is really a metal, as many with one d electron or a mixed valence are.", "The onsets share the error of HSE06's gap. In our tests on 44 magnetic insulators of 3d metals, HSE06 missed the measured gap, mostly an edge of absorption, by 0.7 eV on average, and was usually too wide.", "Coordinates of k are in the reciprocal axes of the conventional cell.", "The remaining notes are on the crystal's structure and ground state.", "r²SCAN+U can choose the wrong magnetic order, or give one to a crystal that really has none."], "caution": "Some of these results are doubtful; see the notes after them.", "values": {"refractive_index_at_long_wavelengths": 2.11, "electronic_permittivity": 4.46, "refractive_index_at_589_nm": 2.15, "refractive_index_at_589_nm_by_polarisation": {"at 42° from c": 1.95, "at 37° from a": 2.25, "at 56° from c": 2.25}, "birefringence_at_long_wavelengths": 0.165, "birefringence_at_589_nm": 0.299, "abbe_number": null, "onset_of_direct_absorption_at_1_per_μm_eV": 1.93, "onset_above_band_gap_eV": 0.13, "onset_of_direct_absorption_at_10_per_μm_eV": 2.03, "direct_absorption_at_589_nm_per_μm": 11, "efficiency_of_an_ideal_solar_cell_0.5_μm_thick_by_direct_absorption_percent": 20.7}, "structure": {"cell": {"a": 6.655, "b": 6.903, "c": 6.964, "alpha": 86, "beta": 62.92, "gamma": 83.82}, "sites": [["Ca", "2i", 0.2273, 0.4222, 0.2371], ["Ca", "2i", 0.2418, 0.8399, 0.8256], ["Cr", "2i", 0.2239, 0.934, 0.349], ["Cr", "2i", 0.3055, 0.3375, 0.7309], ["O", "2i", 0.0277, 0.8946, 0.6309], ["O", "2i", 0.1429, 0.1792, 0.9186], ["O", "2i", 0.1575, 0.4502, 0.6074], ["O", "2i", 0.2374, 0.7748, 0.1827], ["O", "2i", 0.3712, 0.5066, 0.8578], ["O", "2i", 0.3919, 0.1198, 0.2517], ["O", "2i", 0.4476, 0.7911, 0.4348]], "relaxed_in": "r²SCAN+U (U = 1 eV on Cr)", "starting_structure": "a guess, made by putting other elements into another crystal's structure, and relaxing or resizing it with learned potentials"}, "ground_state": {"method": "r²SCAN+U", "program": "dft", "energy_above_hull_meV_per_atom": 55, "magnetic_order": "ferromagnetic", "kind_of_order_is_decided_in_this_method": false}, "notes_on_the_results": {"notes": ["Every transition is moved up by 1.62 eV, which makes the least direct gap 1.93 eV, as in HSE06. The band gap in HSE06 is 1.80 eV, and without phonons nothing is absorbed between the two.", "The transition across r²SCAN+U's least direct gap, at a point near k = (0.09, −0.33, 0.49), is forbidden or nearly so: its Kane energy 2|p|²/m is under 0.01 eV. No transition at that point up to 3.0 eV higher has a mean Kane energy of 1 eV.", "The polarisations' onsets lie close together: their spread, from where one reaches 1 per μm to where all do, is 0.07 eV.", "Up to 9 eV, the mean ε₂, smoothed, has peaks of 1.9 at 2.1 eV, 2.5 at 4.8 eV and 5.9 at 6.8 eV.", "Light of 589 nm lies above the direct gap, so the index there is the real part of a complex one, which we haven't tested and which can change fast with the wavelength. The mean index doesn't rise from 656 nm to 486, where it is 2.44 and 2.04, so it has no Abbe number.", "Sunlight (AM1.5G) offers 19.7 mA/cm² above the band gap of 1.80 eV, of which a film 500 nm thick on a mirror, with no reflection at its front, absorbs 15.1 by direct transitions. With only the radiative loss of a perfect absorber with that gap, a film's efficiency would be 20.7%. That is as uncertain as the absorption near the edge.", "The shift exceeds the gap that it corrects, so the strength of the absorption near the edge is uncertain. Where that absorption is strong, the index is uncertain too, even at long wavelengths. In a magnet one shift for all transitions is crude, and those within an ion's own shell, which colour many such crystals, are missing.", "The remaining notes are on the crystal's structure and ground state.", "The magnetic order is undecided, since the lowest states are too close to rank with confidence.", "The gap depends on the order: in r²SCAN+U and on the same k-points, another state, with opposed spins and no net moment, has a gap that is 0.12 eV wider.", "In our tests on oxides of tetravalent or pentavalent Cr, so narrow a gap in r²SCAN with a U was typically a quarter of HSE06's. So it may be several times too narrow, though the only one that we could set against measurement was too wide."]}, "run_times": {"this_property": ["HSE06 single point with band energies (22 atoms, 36 k-points, bands at 8 k-points, spin-polarised): 2.1 min on 16 vCPUs (AMD EPYC).", "r²SCAN+U single point with independent-particle optics, 2 runs (22 atoms, 168 k-points, spin-polarised): 92 s (1 k-point for the optics, 66 empty bands) and 16 min (103 empty bands) on 16 vCPUs (AMD EPYC).", "Together these used 5.3 vCPU-hours."]}}